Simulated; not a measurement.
{"formula": "RbAgPuTe3", "space_group": "Cmcm", "property": "relaxed structure and formation energy", "method": {"name": "r²SCAN+rVV10", "program": "dft", "known_error": "On compounds of Pa to Cm in our tests, with or without rVV10, it missed over 50 measured formation enthalpies by 0.07 to 0.08 eV per atom and 147 volumes by 2.2% on average."}, "notes": ["A learned potential took the relaxation's first steps, and DFT finished it. No distortion of lower symmetry was looked for, except any that an order of spins or orbitals brings, so the crystal may be unstable against one.", "The values with spin–orbit coupling rest on a further run, with no atom moved and the spins started along c. All the others leave it out. With Pa to Cm we haven't tested the coupling's effect on the formation energy against measurement, and it can differ much between functionals and between programs.", "The hull is built from a list of measured and predicted phases of these elements, in the same method. Most of those were relaxed by a learned potential and then loosely by DFT, which in a few left the potential's cell as it was.", "In our tests the cohesive energies of 22 transition metals missed by 0.4 eV per atom on average, and a compound carries its elements' errors in proportion.", "In our tests the cohesive energies of Th to Cm missed by up to 1 eV per atom.", "The density takes Pu's mass number as 244.", "A label such as Te1 counts that element's sites, in the structure's order.", "The formation energy is relative to bcc Rb, fcc Ag, distorted δ-Pu (not its usual form, antiferromagnetic in r²SCAN+rVV10, unlike the real metal) and trigonal Te.", "Our list of phases has no other structure of this formula, so none was compared.", "A partly filled 5f shell has several states in r²SCAN, and a calculation can end in one that is up to 0.1 eV per atom above the lowest, with another gap and another ranking of the magnetic orders.", "The moments on plutonium are the spins alone, without the orbital moment, which opposes the spin and is usually as large or larger. The real moments on plutonium, and their order, may be quite different, or they may vanish. With five 5f electrons plutonium's real moment is about 1 μB at most, and with six it is zero, so a larger spin here doesn't mean a larger real moment.", "Plutonium has no stable isotope, so this crystal is radioactive.", "Its gap is called direct or indirect in the zone of the magnetic cell, which is twice as large as the crystal's primitive cell and folds its bands.", "Its band edges weren't searched for again with spin–orbit coupling, so its gap with that may be too wide. Its two gaps alone don't show whether spin–orbit coupling has inverted the bands.", "r²SCAN+rVV10 can choose the wrong magnetic order, or give one to a crystal that really has none."], "caution": "Some of these results are doubtful; see the notes after them.", "values": {"formation_energy_eV_per_atom": -1.009, "energy_above_hull_meV_per_atom": 10, "cohesive_energy_eV_per_atom": 3.55, "band_gap_eV": 0.14, "gap_is_direct": false, "least_direct_gap_eV": 0.22, "density_g_per_cm3": 6.72, "volume_Å3_per_atom": 33.79, "magnetic_order": "antiferromagnetic", "kind_of_order_is_decided_in_this_method": true, "net_moment_μB_per_formula_unit": 0.0, "formation_energy_with_spin_orbit_eV_per_atom": -1.012, "band_gap_with_spin_orbit_eV": 0.08, "dimensions_of_bonding": 3, "is_polar": false, "nearest_neighbours_Å": {"Ag–Te": 2.76, "Pu–Te": 3.07, "Rb–Te": 3.65}, "neighbours": {"Rb": "8 Te (2 at 3.65, 4 at 3.75 and 2 at 3.89 Å)", "Ag": "4 Te (2 at 2.76 and 2 at 2.81 Å) [AgTe₄ tetrahedron, angles 106 to 117°]", "Pu": "6 Te (2 at 3.07 and 4 at 3.08 Å) [PuTe₆ octahedron, angles 86 to 94°]", "Te1": "2 Ag at 2.81 Å, 2 Pu at 3.07 Å and 2 Rb at 3.65 Å", "Te2": "1 Ag at 2.76 Å, 2 Pu at 3.08 Å and 3 Rb (2 at 3.75 and 1 at 3.89 Å)"}, "shortest_distances_of_other_pairs_Å": {"Ag–Pu": 3.7, "Rb–Ag": 3.98}, "lowest_mixture_of_other_formulas": [{"formula": "Rb2Ag2PuTe4", "space_group": "C2/m", "share_of_atoms": 0.75, "formation_energy_eV_per_atom": -0.946, "structure_is_from": "Alexandria"}, {"formula": "PuTe2", "space_group": "P4/nmm", "share_of_atoms": 0.25, "formation_energy_eV_per_atom": -1.239, "structure_is_from": "the Materials Project"}], "energy_above_that_mixture_meV_per_atom": 10}, "structure": {"cell": {"a": 4.5, "b": 15.669, "c": 11.501}, "sites": [["Rb", "4c", 0, 0.2481, 0.25], ["Ag", "4c", 0, 0.5386, 0.25], ["Pu", "4a", 0, 0, 0], ["Te", "4c", 0, 0.9312, 0.25], ["Te", "8f", 0, 0.37, 0.5449]], "relaxed_in": "r²SCAN+rVV10", "before_relaxation": {"source": "a calculated one from the Open Quantum Materials Database", "space_group": "Cmcm", "cell": {"a": 4.532, "b": 16.132, "c": 11.484}, "sites": [["Rb", "4c", 0, 0.2487, 0.25], ["Ag", "4c", 0, 0.5368, 0.25], ["Pu", "4a", 0, 0, 0], ["Te", "4c", 0, 0.9311, 0.25], ["Te", "8f", 0, 0.3734, 0.542]]}}, "notes_on_the_results": {"notes": ["Through its 4 Te, Ag shares edges with 4 Pu, and corners with 2 Ag (Ag–Te–Ag 106°). Through its 6 Te, Pu shares edges with 4 Ag and 2 Pu, and corners with 2 Pu (Pu–Te–Pu 139°). That count leaves out Rb.", "In r²SCAN+rVV10, a gap as narrow as this crystal's is often half the real one, or less."]}, "run_times": {"relaxation_and_ground_state": ["The learned potential PET-OMat, first guess at the structure, which DFT may not use (12 atoms): 13 s on 4 vCPUs (AMD EPYC).", "r²SCAN+rVV10 single point (12 atoms, 24 k-points, spin-polarised): 2.8 min on 4 vCPUs (Intel Xeon).", "r²SCAN+rVV10 single point, 15 runs (spin-polarised): from 36 s (24 atoms, 60 k-points, light settings) to 4.2 min (24 atoms, 144 k-points) on 16 vCPUs, summing to 29 min.", "r²SCAN+rVV10 relaxation, 2 runs (12 atoms, spin-polarised): 2.2 min (120 k-points, 2 steps) and 7.6 min (81 k-points, 7 steps) on 16 vCPUs (Intel Xeon).", "r²SCAN+rVV10 single point with band energies, 3 runs (24 atoms, spin-polarised): from 89 s (20 k-points, bands at 13 k-points) to 7.6 min (144 k-points, bands at 20 k-points) on 16 vCPUs (Intel Xeon), summing to 13 min.", "r²SCAN+rVV10+SOC single point with band energies (24 atoms, 20 k-points, bands at 13 k-points): 36 min on 16 vCPUs (Intel Xeon).", "Together these used 24 vCPU-hours."]}}